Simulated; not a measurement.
{"formula": "V4Mn3Ni", "space_group": "Pmmm", "property": "magnetocrystalline anisotropy and orbital moments", "method": {"name": "r²SCAN with spin–orbit coupling, in the projected form, by second variation, summed by tetrahedra", "program": "dft", "known_error": "On 20 ferromagnetic metals in our tests, given their measured structures and orders, it had the measured easy direction for 16 and the anisotropy constant within a factor of two for 10, but another order can reverse its sign. r²SCAN has no unique form for spins that can tilt. On 60 random magnets with small cells, in the DFT code but with smearing, older PAW data and coarser k-meshes, the spin–orbit part in its multicollinear form, which we trust less, differed from the projected form's by a median of 21%, and had the other sign for 6. In the projected form, second variation came within 10% of self-consistent runs for 56 of the 58 of those that had both."}, "notes": ["The anisotropy is for 0 K, and includes the dipolar energy. We haven't tested the orbital moments against measurements.", "The remaining notes are on the crystal's structure and ground state.", "r²SCAN can give a metal moments that are too large, or that the real one lacks, and can choose the wrong order.", "r²SCAN's large moments on V made several metals' volumes over 5% too large in our tests."], "values": {"anisotropy_constant_MJ_per_m3": 0.35, "anisotropy_energy_meV_per_magnetic_atom": 0.032, "easy_axis": "a", "direction_is_clear_of_the_k_point_error": true, "spin_magnetisation_T": 0.14, "orbital_moments_μB": {"spins along a": {"V1": -0.024, "V2": -0.016, "V3": -0.02, "Mn1": 0.01, "Mn2": 0.01, "Ni": 0.015}, "spins along b": {"V1": -0.024, "V2": -0.025, "V3": -0.016, "Mn1": 0.011, "Mn2": 0.009, "Ni": 0.011}}}, "structure": {"cell": {"a": 2.997, "b": 4.164, "c": 8.325}, "sites": [["V", "1a", 0, 0, 0], ["V", "1c", 0, 0, 0.5], ["V", "2r", 0, 0.5, 0.2545], ["Mn", "1f", 0.5, 0.5, 0], ["Mn", "2s", 0.5, 0, 0.2534], ["Ni", "1h", 0.5, 0.5, 0.5]], "relaxed_in": "r²SCAN", "starting_structure": "a calculated one from the Alexandria database"}, "ground_state": {"method": "r²SCAN", "program": "dft", "energy_above_hull_meV_per_atom": 56, "magnetic_order": "ferrimagnetic"}, "notes_on_the_results": {"notes": ["In the calculated order, spins are opposed in all of the Mn2–V2 pairs at 2.54 Å and in all of the Mn1–V1 pairs at 2.57 Å. An element's sites are numbered as they come in the structure. The real crystal's pattern can be another.", "Spin–orbit coupling is added to the collinear state by second variation. In r²SCAN the spin moments within atomic spheres are V1 1.96, V2 1.71, V3 1.83, Mn1 −2.71, Mn2 −2.67, Ni 0.37 μB. The magnetic atoms are taken to be those of V1, V2, V3, Mn1 and Mn2.", "The easiest direction is a. Spins along b cost 0.0320 meV per magnetic atom more, and along c, the hardest, 0.0324. The barrier between the first two is K = 0.346 MJ/m³, to within about 0.026 from the k-points and how they are summed.", "In meV per magnetic atom, the energy along b less that along a is made of +0.0252 from spin–orbit coupling in second variation with smearing, +0.0038 from removing the smearing and +0.0030 from the dipolar fields between the atoms (without a sample's shape). Half the change in each element's spin–orbit energy is V −0.0012, Mn +0.0195, Ni +0.0065. That splits what two elements cause together equally between them, and would add up to the first part if second order were exact.", "Orbital moments are means over a site's atoms, projected on orthogonalised (Löwdin) atomic orbitals, in second variation, and positive where parallel to the atom's spin.", "The anisotropy field 2|K|/M would be 6.3 T and the hardness 4.81, but no field, magnetic hardness or energy product is given as a value where μ₀M is under 0.2 T.", "The dipolar part is summed over the spin density of the run without spin–orbit coupling. It leaves out each atom's field on itself, taking an atom to be all the points that lie nearest to it. With touching spheres as the atoms, it would be +0.0026 meV per magnetic atom, in place of +0.0030.", "In its projected form, r²SCAN sees the spin density only along the direction that is being tested, so a tilt of the spins away from that direction has no exchange field.", "The finest k-mesh has 3,888 points. The directions' energies are summed on it by tetrahedra, which have no smearing but converge more slowly with the k-mesh. The density, the spin and orbital moments and the elements' shares have a Gaussian smearing of 0.1 eV. The PAW data and the cutoff, of 528 eV, are the defaults of the DFT code."]}, "run_times": {"this_property": ["r²SCAN single point (8 atoms, 486 k-points, spin-polarised): 58 s on 4 vCPUs (Intel Xeon).", "NumPy and SciPy, dipolar sum over the spin density: 5 s on 4 vCPUs (Intel Xeon).", "r²SCAN single point with force-theorem magnetic anisotropy, continued from the converged state (8 atoms, 486 k-points, 3,888-point k-mesh for the non-self-consistent bands, spin-polarised): 8.3 min on 4 vCPUs (Intel Xeon).", "Together these used 38 vCPU-minutes."]}}